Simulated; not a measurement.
{"formula": "C14H17NO", "space_group": "P-1", "property": "effective masses", "method": {"name": "r²SCAN+rVV10 without spin–orbit coupling or phonons, as the bare bands' conductivity masses, averaged over each edge's carriers at 300 K", "program": "The DFT code and BoltzTraP2 26.3.1"}, "notes": ["A carrier's mass is the harmonic mean over directions.", "The distance to the next band is the least at one k-point, among the states within 0.1 eV of the edge.", "A density-of-states mass gives the effective density of states at 300 K, and can lie under the conductivity mass where a band isn't parabolic.", "Coordinates of k are in the reciprocal axes of the conventional cell.", "The remaining notes are on the crystal's structure and ground state.", "In a crystal of molecules, the gap in r²SCAN+rVV10 was typically 35 to 45% narrower than by G₀W₀ in our tests."], "values": {"electron_mass_mₑ": 6.9, "electron_masses_by_direction_mₑ": {"at 13° from a": 4.7, "at 8° from [1−1−1]": 6.7, "at 9° from [01−1]": 13}, "electron_density_of_states_mass_mₑ": 6.8, "effective_density_of_conduction_states_at_300_K_per_cm3": 4.4e+20, "conduction_bottom_at": "zone-boundary point k = (0.5, 0, 0)", "distance_to_the_next_conduction_band_eV": 0.12, "hole_mass_mₑ": 7.9, "hole_masses_by_direction_mₑ": {"at 5° from b": 4.3, "at 15° from a": 11, "at 10° from the normal to the ab plane": 18}, "hole_density_of_states_mass_mₑ": 6.3, "effective_density_of_valence_states_at_300_K_per_cm3": 4e+20, "valence_top_at": "zone-boundary point k = (0.5, 0.5, 0)", "distance_to_the_next_valence_band_eV": 0.06}, "structure": {"cell": {"a": 6.554, "b": 8.225, "c": 11.072, "alpha": 68.45, "beta": 81.39, "gamma": 81.85}, "sites": [["C", "2i", 0.0008, 0.2688, 0.4317], ["C", "2i", 0.0308, 0.7493, 0.7849], ["C", "2i", 0.0377, 0.1997, 0.6716], ["C", "2i", 0.0467, 0.2591, 0.0889], ["C", "2i", 0.0865, 0.7734, 0.9972], ["C", "2i", 0.0899, 0.2791, 0.2983], ["C", "2i", 0.1232, 0.1828, 0.5429], ["C", "2i", 0.1968, 0.8066, 0.3061], ["C", "2i", 0.1938, 0.6593, 0.5475], ["C", "2i", 0.2522, 0.2976, 0.0426], ["C", "2i", 0.2932, 0.3195, 0.2502], ["C", "2i", 0.3001, 0.6644, 0.4174], ["C", "2i", 0.3409, 0.3053, 0.9079], ["C", "2i", 0.3715, 0.3282, 0.1247], ["H", "2i", 0.0017, 0.8567, 0.0489], ["H", "2i", 0.0753, 0.3263, 0.6705], ["H", "2i", 0.1146, 0.0971, 0.7495], ["H", "2i", 0.1374, 0.6497, 0.0722], ["H", "2i", 0.1872, 0.786, 0.7482], ["H", "2i", 0.2241, 0.8357, 0.9413], ["H", "2i", 0.233, 0.9352, 0.3004], ["H", "2i", 0.2407, 0.3925, 0.835], ["H", "2i", 0.2565, 0.7924, 0.2128], ["H", "2i", 0.279, 0.59, 0.6317], ["H", "2i", 0.2984, 0.5349, 0.4098], ["H", "2i", 0.3554, 0.1763, 0.8981], ["H", "2i", 0.3916, 0.3433, 0.3111], ["H", "2i", 0.4637, 0.684, 0.4112], ["H", "2i", 0.494, 0.3531, 0.8834], ["H", "2i", 0.4688, 0.0354, 0.4007], ["H", "2i", 0.5294, 0.3604, 0.0895], ["O", "2i", 0.404, 0.0207, 0.6343], ["N", "2i", 0.2983, 0.0971, 0.5242]], "relaxed_in": "r²SCAN+rVV10", "starting_structure": "a measured one from the Crystallography Open Database"}, "ground_state": {"method": "r²SCAN+rVV10", "program": "dft", "energy_above_hull_meV_per_atom": 175, "magnetic_order": "none"}, "notes_on_the_results": {"notes": ["The remaining notes are on the crystal's structure and ground state.", "Its volume ends 10% smaller and its cell's b ends 6% shorter than in the measured structure from which it began. The calculation leaves out thermal and zero-point expansion."], "on_the_method": {"known_error": "We have no test on crystals of molecules or on bands as narrow as its electrons' and holes', whose masses depend strongly on the functional, and whose real carriers often hop as small polarons."}}, "run_times": {"this_property": ["r²SCAN+rVV10 single point with band energies, 5 runs (66 atoms, 18 k-points): from 6 s (bands at 1 k-point) to 39 s (bands at 320 k-points) on 16 vCPUs (AMD EPYC), summing to 2.2 min.", "BoltzTraP2, band interpolation and Boltzmann transport (66 atoms, 4 bands, 313 irreducible k-points): 2 s on 4 vCPUs (AMD EPYC).", "Together these used 35 vCPU-minutes."]}}